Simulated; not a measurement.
{"formula": "ScTiSbO6", "space_group": "P-31c", "property": "point defect", "of": {"defect": "Cr on Sc's site"}, "method": {"name": "r²SCAN supercell at one k-point, searched from several starting structures in PBEsol, relaxed in VASP, given its energies by single points in our DFT code, corrected for its size, and set against HSE06's band edges", "program": "VASP 6.6.1 for the supercells' structures, with our DFT code for their energies, our DFT code for the band edges and the permittivity, and pydefect 0.10.1 for the correction", "known_error": "Twenty-nine levels of Ti to Cu, nearly all in tetrahedral semiconductors, were 0.2 eV from measured ones on average, but both in gaps of over 3.5 eV were 0.8 too high; formation energies were 0.5 eV off for Schottky and Frenkel pairs, nearly all in halides, and a like calculation of neutral oxygen vacancies was 0.8 eV off. All those tests but the oxygen vacancies' had VASP's energies for the supercells, and not our DFT code's. The cells weren't relaxed again in our DFT code, which would usually change the energies only slightly. A capture's relaxation and emission peak are more sensitive to that."}, "notes": ["Charges from +3 to −1 were calculated, in a supercell of 72 atoms whose images lie 10.2 Å apart. There, at one mean-value k-point, away from Γ, VASP relaxed 28 defect structures with PBEsol, and then, with r²SCAN, the best at each charge that the defect held. A relaxation stops, often at its first step in the second functional, once it is predicted to gain under 4 meV more in the first or 8 meV in the second, and that gain is counted. One that runs out of steps may have up to 50 meV left. The size correction (after Kumagai and Oba) uses a static permittivity of 27 to 28 by axis.", "The remaining notes are on the crystal's structure and ground state.", "In a wide-gap oxide of Ti, V, Nb, Ta, Mo or W, the gap in r²SCAN is typically 0 to 15% below the measured edge of absorption, by our tests."], "caution": "Some of these results are doubtful; see the notes after them.", "structure": {"cell": {"a": 5.103, "c": 9.12}, "sites": [["Sc", "2b", 0, 0, 0], ["Ti", "2c", "1/3", "2/3", 0.25], ["Sb", "2d", "2/3", "1/3", 0.25], ["O", "12i", 0.0025, 0.3497, 0.1334]], "relaxed_in": "r²SCAN", "starting_structure": "a calculated one from the Alexandria database"}, "values": {"host_band_gap_eV": 4.44, "stable_charges": [3, 2, 1, 0, -1], "transition_levels": [{"charges": "+3/+2", "above_valence_band_eV": 1.1, "below_conduction_band_eV": 3.33}, {"charges": "+2/+1", "above_valence_band_eV": 1.12, "below_conduction_band_eV": 3.32}, {"charges": "+1/0", "above_valence_band_eV": 1.49, "below_conduction_band_eV": 2.95}, {"charges": "0/-1", "above_valence_band_eV": 3.9, "below_conduction_band_eV": 0.54}], "formation_energy_with_fermi_level_at_valence_band_top_eV": {"+3": -2.81, "+2": -1.7, "+1": -0.58, "0": 0.91, "-1": 4.8}, "formation_energy_with_fermi_level_in_mid_gap_eV": 0.91, "growth_for_these_energies": {"favours_the_defect": "most", "chemical_potentials_from_elements_at_0_K_eV": {"Cr": -4.44, "Sc": -8.05}, "in_equilibrium_with": ["the phases into which the crystal would decompose, in its place", "solid ScSbO₄ from OQMD", "solid CrSbO₄ (structure by analogy)"]}, "unpaired_electrons": {"+3": 0, "+2": 1, "+1": 2, "0": 3, "-1": 4}, "capture_of_a_carrier": {"charge_before": 1, "captures": "electron", "zero_phonon_line_eV": 2.95, "relaxation_energy_eV": 0.75, "mean_phonon_energy_meV": 75, "huang_rhys_factor": null, "classical_barrier_to_nonradiative_capture_eV": null, "emission_peak_if_radiative_eV": 2.2, "emission_width_at_300_K_eV": 0.59}}, "ground_state": {"method": "r²SCAN", "program": "our DFT code", "energy_above_hull_meV_per_atom": 58, "magnetic_order": "none"}, "notes_on_the_results": {"notes": ["Aligned by the mean electrostatic potential, HSE06's valence-band top lies 0.73 eV below r²SCAN's, and its conduction-band bottom 0.53 eV above r²SCAN's, whose gap is 3.17 eV with the supercell's settings. These values leave out spin–orbit coupling, which hardly changes the ground state's gap. Unless it is said below, a deep level stays put while those edges move, so its depth changes by that edge's shift.", "The formation energies and levels are from single points in our DFT code with r²SCAN, at the same k-point, on the structures that VASP relaxed: the perfect cell's and the defect's at charges of +3, +2, +1, 0 and −1. The elements' energies are our DFT code's too, as the chemical potentials are. The structures, the spins, the orbitals that decide which states count and the relaxation that follows a capture are VASP's. So are r²SCAN's own gap and band edges above, and the energy by which the perfect crystal traps a carrier, which therefore compares only roughly with the energies here.", "At a charge of +3, it has 6 O at 1.84 to 1.97 Å, where Sc had 6 O at 2.15 Å. At a charge of +2, with one unpaired electron and 67% of the atoms' spin on one Cr, it has 6 O at 1.90 to 2.01 Å, where Sc had 6 O at 2.15 Å. At a charge of +1, with two unpaired electrons and 84% of the atoms' spin on one Cr, it has 6 O at 1.98 to 2.02 Å, where Sc had 6 O at 2.15 Å. At a charge of 0, with three unpaired electrons and 96% of the atoms' spin on one Cr, it has 6 O at 2.07 Å, where Sc had 6 O at 2.15 Å. At a charge of −1, with four unpaired electrons and 80% of the atoms' spin on one Cr, it has 6 O at 2.08 to 2.15 Å, where Sc had 6 O at 2.15 Å.", "These energies put the crystal 58 meV per atom above its competing phases of other formulas, so it is taken as level with them, which narrows the chemical potentials' range or fixes them.", "At a charge of +1 the defect can capture an electron from the conduction-band bottom, which frees 2.95 eV. The atoms then move, by 1.5 amu^½ Å in mass-weighted distance, and give 0.75 eV to phonons, so the emission peaks at 2.20 eV. Of that relaxation, 0.31 eV is the correction for the cell's size, mostly for the ions' polarisation beyond it. The motion and its forces are only those within the cell. By the forces that set off that motion, the phonons' mean energy is 75 meV. That makes the band 0.56 eV wide at half its height in the cold, and 0.59 eV at 300 K. The classical barrier to capture and the Huang–Rhys factor are too sensitive to the small forces that were left on the initial structure to be given. Any error in HSE06's gap passes into these energies. Stiff modes rule the phonons' mean energy, so a Huang–Rhys factor made from it would be a lower bound. This isn't the light of a transition within Cr's own d or f shells, which wasn't calculated. The electron is taken from its band's edge, though by this method it first traps itself in this crystal, by 0.42 eV, which would lower the zero-phonon line by as much. In our tests in GaN, this method's emission peaks were 0.15 to 0.9 eV too low.", "At a charge of +1 at least one starting structure didn't settle, or rearranged the whole cell, and is left out. Where Cr has a partly filled d or f shell, its levels are less sure, since r²SCAN misplaces such a shell.", "O₂ is taken as no richer than at 1000 K and 1 bar, and all else is at 0 K. With the Fermi level less than 0.94 eV above the valence-band top its energy is below zero, so it would form until it had pushed the Fermi level back. No growth is in equilibrium with so unstable a crystal. Its own atoms' chemical potentials are on average 0.06 eV higher than those that are used, and one element's may be many times that, which would shift the formation energies, but not the levels.", "By this method, the last electron at a charge of −1 is bound hardly more deeply, if at all, than one that traps itself in the perfect crystal, which gains 0.42 eV with its self-interaction avoided. So it may belong or pass to the host, and that charge may not be stable. The charge +2 is stable by only 0.01 eV, which is within this method's error, so it may not be stable at all. Only the nearest neighbours are listed, so longer bonds may be left out. In such a compound of Ti, HSE06's gap may be too wide as well as too narrow, and the levels' depths err with it. The edges' error also passes into the formation energies of charged states, and of those with a shallow or localised carrier."]}, "run_times": {"this_property": ["Our DFT code, r²SCAN single point (18 atoms, 48 k-points): 11 s on 4 vCPUs (Intel Xeon).", "Our DFT code, HSE06 single point with band energies (18 atoms, 32 k-points, bands at 1 k-point): 31 s on 16 vCPUs (Intel Xeon).", "Our DFT code, r²SCAN single point with band energies (18 atoms, 144 k-points, bands at 4 k-points): 23 s on 4 vCPUs (Intel Xeon).", "Our DFT code, r²SCAN DFPT Γ-point phonons, permittivity and Born charges with their ground state (18 atoms, 48 k-points, further k-points of its own for the field's response): 26 s on 16 vCPUs (AMD EPYC).", "pydefect, finite-size charge corrections, 25 runs: 1 to 3 s each on 4 vCPUs, summing to 48 s.", "Our DFT code, r²SCAN single point, 6 runs (72 atoms, 1 k-point): from 53 s (charged cell) to 2.7 min (spin-polarised, charged cell) on 4 vCPUs (Intel Xeon), summing to 10 min.", "Its runs, timed or not, include those on the perfect crystal, and any on an element, but not those behind its hull of competing phases."]}}